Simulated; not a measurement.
{"formula": "Tl2Hg3Se4", "space_group": "C2/c", "property": "relaxed structure and ground state", "method": {"name": "PBE0", "program": "dft", "in_general": "The crystal is relaxed with density functional theory in a plane-wave PAW code, using PBE0, a hybrid functional with a quarter of exact exchange, with spin. DFT starts from a learned potential's guess (PET-MAD or PET-OMat) where that lies near the starting structure, and from the starting structure too where the guess goes far. A few collinear magnetic orders are tried wherever a moment survives, and the relaxation keeps the starting symmetry unless such an order lowers it. All this is at 0 K, for perfectly ordered crystals, without zero-point energy, spin–orbit coupling, a Hubbard U or long-range dispersion forces. Here r²SCAN relaxes each crystal first and searches its magnetic orders. PBE0 then relaxes it again on a coarser k-mesh, and its energy is corrected to the usual mesh by the change that r²SCAN shows between the two. In HSE06, where we tested it, that leaves an error of about 2 meV per atom in an insulator, and up to 20 in a metal. Where both functionals give a crystal no moments and a gap of over 0.15 eV, and r²SCAN shows that the coarser mesh displaces its structure, that is corrected in the same way.", "caveats": ["Spin–orbit coupling, which is left out, may narrow this gap. In our tests on 202 insulators with thallium, pooled over methods from PBE and r²SCAN to hybrids and G₀W₀, it took 0.15 eV off the gap in the median, and up to 1.0."]}, "structure": {"cell": {"a": 12.463, "b": 6.926, "c": 13.938, "beta": 113.68}, "sites": [["Tl", "8f", 0.1865, 0.0786, 0.061], ["Hg", "4e", 0, 0.1205, 0.25], ["Hg", "8f", 0.0557, 0.3906, 0.651], ["Se", "8f", 0.0835, 0.3409, 0.4234], ["Se", "8f", 0.1747, 0.116, 0.752]], "relaxed_in": "PBE0", "starting_structure": "a measured one from the Crystallography Open Database", "before_relaxation": {"space_group": "C2/c", "cell": {"a": 11.977, "b": 6.926, "c": 13.203, "beta": 116.36}, "sites": [["Tl", "8f", 0.1648, 0.0865, 0.0456], ["Hg", "4e", 0, 0.1338, 0.25], ["Hg", "8f", 0.0625, 0.3835, 0.6529], ["Se", "8f", 0.0972, 0.3621, 0.4309], ["Se", "8f", 0.1828, 0.1018, 0.7631]]}}, "values": {"volume_Å3_per_atom": 30.61, "density_g_per_cm3": 8.0, "formation_energy_eV_per_atom": -0.362, "band_gap_eV": 2.67, "least_direct_gap_eV": 2.9, "magnetic_order": "none"}, "measured": ["Measured at an unlisted temperature: a = 11.977 Å, b = 6.926 Å, c = 13.203 Å and β = 116.36° (Johnsen et al., Chemistry of Materials, 2011; COD 4000818). The relaxed volume is 12.3% larger. In the measured cell, the relaxed fractional coordinates put every atom within 0.26 Å of its measured place."], "notes_on_the_results": {"notes": ["Relaxed Tl₂Hg₃Se₄: space group C2/c, 18 atoms in the primitive cell, 30.61 Å³ per atom, 8.00 g/cm³", "Neighbours: Tl has 4 Se at 3.04 to 3.43 Å and 1 Tl at 3.63 Å [TlSe₄, all to one side, with angles of 74 to 163°; 1 more Se at 3.91 Å]. Hg1 has 4 Se (2 at 2.69 and 2 at 2.72 Å) [HgSe₄ tetrahedron]. Hg2 has 3 Se (2 at 2.47 and 1 at 3.34 Å, the nearest two 168° apart) [HgSe₃, flat, with angles of 90, 101 and 168°; 1 more Se at 3.45 Å]. Se1 has 3 Hg (1 at 2.47, 1 at 2.69 and 1 at 3.34 Å, the nearest two 96° apart) and 2 Tl at 3.24 and 3.43 Å. Se2 has 2 Hg at 2.47 and 2.72 Å (99° apart) and 2 Tl at 3.04 and 3.26 Å. The shortest Hg–Hg distance is 3.55 Å and Tl–Hg 3.92 Å.", "Formation energy: −0.362 eV per atom, from hcp Tl (space group P6_3/mmc), bcc Hg (space group Im-3m; PBE0 puts this form 18 meV per atom lower than α-Hg) and trigonal Se (space group P3_121).", "Magnetism: no moments.", "r²SCAN had relaxed the crystal to 29.29 Å³ per atom.", "Band gap (PBE0): 2.67 eV, indirect, from the zone-boundary point k = (0.5, 0.5, 0) to Γ. The least direct gap is 2.90 eV, at Γ. Spin–orbit coupling, which is left out, may narrow this gap. In our tests on 202 insulators with thallium, pooled over methods from PBE and r²SCAN to hybrids and G₀W₀, it took 0.15 eV off the gap in the median, and up to 1.0. On this structure r²SCAN's gap is 1.58 eV, and its least direct gap is 1.75 eV. Here k is in the reciprocal axes of the conventional cell."]}, "run_times": {"this_calculation": ["r²SCAN single point, 2 runs (18 atoms): 9 s (15 k-points) and 29 s (25 k-points, spin-polarised) on 4 vCPUs (AMD EPYC).", "r²SCAN single point (18 atoms, 81 k-points): 8 s on 16 vCPUs (AMD EPYC).", "r²SCAN relaxation, 2 runs (18 atoms): 12 s (81 k-points, 2 steps) and 27 s (25 k-points, 8 steps) on 16 vCPUs.", "PBE0 relaxation (18 atoms, 15 k-points, 8 steps): 3.6 min on 16 vCPUs (AMD EPYC).", "r²SCAN single point with band energies (18 atoms, 25 k-points, bands at 55 k-points): 12 s on 16 vCPUs (AMD EPYC).", "r²SCAN single point with band energies (18 atoms, 25 k-points, bands at 12 k-points): 18 s on 4 vCPUs (AMD EPYC).", "PBE0 single point with band energies (18 atoms, 25 k-points, bands at 2 k-points): 77 s on 32 vCPUs (AMD EPYC).", "Together these used 2.0 vCPU-hours."]}}